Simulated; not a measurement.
{"formula": "Ag(AsF6)F", "space_group": "Pnma", "property": "electronic permittivity and Born charges", "method": {"name": "HSE06 perturbation theory, with the ions held, on the structure from r²SCAN, in its magnetic order", "program": "dft", "known_error": "In our tests of HSE06 on 15 magnetic insulators, beside four in which it gave no value or didn't finish, the electronic permittivity was typically 6% from the measured one, and no crystal's mean error was much over 10%, except in two compounds of Eu, whose values were 20 and 51% too high, but no tested crystal had a moment on a 4d or 5d metal."}, "notes": ["The indices and the reflectance, at normal incidence, hold well below the gap and above the vibrations, and the polarisability is by Clausius and Mossotti's relation. A single permittivity is a mean over directions, and the single index and the reflectance follow from the mean electronic permittivity. The principal indices are listed lowest first, and the birefringence is their spread.", "Tensors have x along a and y in the plane of a and b, and a Born tensor is that of the atom at its site's listed position, with a row for each direction of the field. An element's sites are numbered in the structure's order.", "The structure's stability wasn't tested in HSE06.", "The remaining notes are on the crystal's structure and ground state.", "r²SCAN can choose the wrong magnetic order, or give one to a crystal that really has none."], "caution": "Some of these results are doubtful; see the notes after them.", "values": {"electronic_permittivity": 2.46, "refractive_index": 1.57, "principal_refractive_indices": [1.423, 1.447, 1.804], "birefringence": 0.381, "reflectance_below_the_gap": 0.049, "electronic_polarisability_Å3_per_formula_unit": 10.3, "electronic_permittivity_tensor": [[3.25, 0, 0], [0, 2.03, 0], [0, 0, 2.09]], "born_charges_e": [{"site": "Ag", "mean": 2.68, "tensor": [[3.92, 0, -0.35], [0, 1.99, 0], [0.18, 0, 2.13]]}, {"site": "As", "mean": 4.08, "tensor": [[3.9, 0, 0.14], [0, 4.0, 0], [0.02, 0, 4.34]]}, {"site": "F1", "mean": -0.94, "tensor": [[-1.23, 0, -0.51], [0, -0.61, 0], [-0.46, 0, -0.99]]}, {"site": "F2", "mean": -0.75, "tensor": [[-0.95, 0, 0.18], [0, -0.59, 0], [0.23, 0, -0.72]]}, {"site": "F3", "mean": -1.33, "tensor": [[-3.06, 0, -0.1], [0, -0.42, 0], [-0.04, 0, -0.5]]}, {"site": "F4", "mean": -0.99, "tensor": [[-0.62, -0.15, 0.12], [-0.22, -1.4, 0.55], [0.13, 0.5, -0.96]]}, {"site": "F5", "mean": -0.88, "tensor": [[-0.67, -0.09, -0.28], [-0.05, -0.79, -0.12], [-0.25, -0.17, -1.17]]}]}, "structure": {"cell": {"a": 7.645, "b": 7.052, "c": 9.775}, "sites": [["Ag", "4c", 0.1367, 0.25, 0.2425], ["As", "4c", 0.3053, 0.25, 0.5601], ["F", "4c", 0.0134, 0.25, 0.0164], ["F", "4c", 0.1035, 0.25, 0.6334], ["F", "4c", 0.3899, 0.25, 0.1839], ["F", "8d", 0.1215, 0.5747, 0.1718], ["F", "8d", 0.2397, 0.0771, 0.4412]], "relaxed_in": "r²SCAN", "starting_structure": "a measured one from the Crystallography Open Database"}, "ground_state": {"method": "r²SCAN", "program": "dft", "energy_above_hull_meV_per_atom": 0, "magnetic_order": "antiferromagnetic"}, "notes_on_the_results": {"notes": ["Where the gap without exact exchange is narrow or closed, as it is here, HSE06's electronic permittivity can be far off.", "The remaining notes are on the crystal's structure and ground state.", "Without a U, the gap in r²SCAN of a compound with moments on an open d shell can be several times too narrow."]}, "run_times": {"this_property": ["HSE06 single point (36 atoms, 3×3×3 k-mesh, spin-polarised): 4.9 min on 16 vCPUs (Intel Xeon).", "HSE06 DFPT permittivity and Born charges with their ground state (36 atoms, 3×3×3 k-mesh, further k-points of its own for the field's response, spin-polarised): 36 min on 32 vCPUs (Intel Xeon).", "Together these used 20 vCPU-hours."]}}